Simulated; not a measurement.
{"formula": "KCeTe2", "space_group": "R-3m", "property": "orbital make-up of the electronic states", "method": {"name": "r²SCAN+rVV10, with Löwdin's projections of the states", "program": "our DFT code", "known_error": "In our tests on 61 crystals, our DFT code and VASP agreed within 0.05 eV on a centre and 1 point on a share nine times in ten, but another choice of orbitals often changes a share by 10 to 60% of itself, and typically moves a centre by 0.1 eV, or by 0.3 for an early metal's d and 0.7 for a metal's p."}, "notes": ["Our DFT code projects the states on free atoms' orbitals, made orthogonal by Löwdin's method, and our own script averages over energy, so counts and shares are approximate.", "A shell's centre is the mean energy of the middle 80% of its filled states, over all its element's atoms, and its marks are the means around their 10% and 90% points. Its count includes its share of the bonds, so a formally empty shell has one too.", "Energies are from the valence-band top, and states are counted down to −12 eV, or −17 for K 3p, Ce 5d, Te 5s and Te 5p. A shell may have gaps between its marks, so its centre is a mean and needn't be a level. Weight in a distant band can pull a mark far out, and the centre too.", "The shares of the highest filled and the lowest empty state are means over any states that are degenerate with them. Those within 0.3 eV can differ, since a flatter band nearby can outweigh that state.", "The rest of the states lies in shells that aren't named, such as most elements' outer s, or in no orbital, as between the atoms. Most metals' empty p shells aren't projected on, so their neighbours' counts and shares take in part of that weight.", "The d shell of Ce is wide enough to take in part of the neighbours' states, so its weight in the filled states can be too high.", "These states are calculated without spin–orbit coupling, which would split Ce 4f and Te 5p.", "The remaining notes are on the crystal's structure and ground state.", "r²SCAN leaves the 4f electron of trivalent Ce at the Fermi level, which can make an insulator a metal. A partly filled 4f shell has several states in r²SCAN, and a calculation can end in one that is up to 0.1 eV per atom above the lowest.", "r²SCAN+rVV10 can choose the wrong magnetic order, or give one to a crystal that really has none."], "caution": "The crystal's structure or ground state is in some doubt; see the notes after the results.", "values": {"filled_shells": {"K 3p": {"electrons_per_atom": 6.0, "centre_eV": -14.18, "lower_mark_eV": -14.2, "upper_mark_eV": -14.1}, "Ce 5d": {"electrons_per_atom": 1.8, "centre_eV": null, "lower_mark_eV": null, "upper_mark_eV": -1.7}, "Ce 4f": {"electrons_per_atom": 1.2, "centre_eV": -0.16, "lower_mark_eV": -1.4, "upper_mark_eV": 0.0}, "Te 5s": {"electrons_per_atom": 1.7, "centre_eV": -10.44, "lower_mark_eV": -10.7, "upper_mark_eV": -10.3}, "Te 5p": {"electrons_per_atom": 4.8, "centre_eV": -2.03, "lower_mark_eV": -2.9, "upper_mark_eV": -1.3}}, "shares_within_0.3_eV_of_the_valence_band_top_percent": {"Ce 4f": 100}, "shares_within_0.3_eV_of_the_conduction_band_bottom_percent": {"Ce 4f": 91, "Ce 5d": 5, "Te 5p": 2, "the rest": 2}, "shares_of_the_highest_filled_state_percent": {"Ce 4f": 100}, "shares_of_the_lowest_empty_state_percent": {"Ce 4f": 95, "Ce 5d": 4, "the rest": 1}}, "structure": {"cell": {"a": 4.645, "c": 24.211}, "sites": [["K", "3a", 0, 0, 0], ["Ce", "3b", 0, 0, 0.5], ["Te", "6c", 0, 0, 0.2395]], "relaxed_in": "r²SCAN+rVV10", "starting_structure": "a calculated one from the Open Quantum Materials Database"}, "ground_state": {"method": "r²SCAN+rVV10", "program": "our DFT code", "energy_above_hull_meV_per_atom": 0, "magnetic_order": "antiferromagnetic"}, "notes_on_the_results": {"notes": ["Part of Ce 5d lies far down, among the s bands, which pull its lower mark down to −8.9 eV, and can pull its centre too, which comes out at −2.80 eV, so neither is given as a value.", "The highest energy at which K 3p holds most of the states is −14.12 eV, and the next band begins 3.10 eV above that.", "The remaining notes are on the crystal's structure and ground state.", "Beside the open 4f shell of trivalent Ce, the gap in r²SCAN+rVV10 usually opens at the 4f levels, and one of this size was typically a third of HSE06's in our tests."]}, "run_times": {"this_property": ["Our DFT code, r²SCAN+rVV10 single point with density of states (8 atoms, 144 k-points, 1,183-point k-mesh for the density of states, spin-polarised): 38 s on 16 vCPUs (AMD EPYC)."]}}